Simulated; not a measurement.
{"formula": "C17H19NO2S", "space_group": "Cc", "property": "electric field gradients and quadrupole couplings", "method": {"name": "r²SCAN+rVV10", "program": "dft", "known_error": "In our tests on 74 crystals, 83 quadrupole couplings of various elements lay typically 10% from the measured ones, and within 25% four times in five, though small ones can be far off."}, "notes": ["The gradients are for atoms at rest. Vzz is the tensor's principal value of largest size. A coupling is the size of eQVzz/h, for the isotope's tabulated quadrupole moment Q (Stone, IAEA, INDC(NDS)-0833, 2021). A site's number counts its element's sites in the structure's order.", "Our tests had no ²H, and no ¹⁴N in a molecule. Where water or a CH₃, NH₃ or NH₄ group turns, a measured coupling is an average, and can be far smaller.", "The remaining notes are on the crystal's structure and ground state.", "In a crystal of molecules, the gap in r²SCAN+rVV10 was typically 35 to 45% narrower than by G₀W₀ in our tests."], "caution": "Some of these results are doubtful; see the notes after them.", "values": {"sites": {"C1": {"Vzz_1e21_V_per_m2": 2.74, "asymmetry": 0.22}, "C2": {"Vzz_1e21_V_per_m2": 2.66, "asymmetry": 0.12}, "C3": {"Vzz_1e21_V_per_m2": 2.97, "asymmetry": 0.23}, "C4": {"Vzz_1e21_V_per_m2": 2.65, "asymmetry": 0.29}, "C5": {"Vzz_1e21_V_per_m2": 2.32, "asymmetry": 0.33}, "C6": {"Vzz_1e21_V_per_m2": 3.92, "asymmetry": 0.22}, "C7": {"Vzz_1e21_V_per_m2": -2.49, "asymmetry": 0.1}, "C8": {"Vzz_1e21_V_per_m2": 1.88, "asymmetry": 0.17}, "C9": {"Vzz_1e21_V_per_m2": 0.47, "asymmetry": 0.69}, "C10": {"Vzz_1e21_V_per_m2": -2.56, "asymmetry": 0.12}, "C11": {"Vzz_1e21_V_per_m2": 0.69, "asymmetry": 0.73}, "C12": {"Vzz_1e21_V_per_m2": 2.18, "asymmetry": 0.89}, "C13": {"Vzz_1e21_V_per_m2": 1.18, "asymmetry": 0.96}, "C14": {"Vzz_1e21_V_per_m2": 3.29, "asymmetry": 0.4}, "C15": {"Vzz_1e21_V_per_m2": 2.29, "asymmetry": 0.52}, "C16": {"Vzz_1e21_V_per_m2": 2.72, "asymmetry": 0.13}, "C17": {"Vzz_1e21_V_per_m2": 1.13, "asymmetry": 0.79}, "H1": {"Vzz_1e21_V_per_m2": 2.74, "asymmetry": 0.03, "isotope": "2H", "quadrupole_coupling_size_MHz": 0.189, "highest_NQR_line_MHz": 0.143}, "H2": {"Vzz_1e21_V_per_m2": 1.59, "asymmetry": 0.01, "isotope": "2H", "quadrupole_coupling_size_MHz": 0.11, "highest_NQR_line_MHz": 0.083}, "H3": {"Vzz_1e21_V_per_m2": 1.89, "asymmetry": 0.02, "isotope": "2H", "quadrupole_coupling_size_MHz": 0.131, "highest_NQR_line_MHz": 0.099}, "H4": {"Vzz_1e21_V_per_m2": 2.71, "asymmetry": 0.05, "isotope": "2H", "quadrupole_coupling_size_MHz": 0.188, "highest_NQR_line_MHz": 0.143}, "H5": {"Vzz_1e21_V_per_m2": 2.77, "asymmetry": 0.06, "isotope": "2H", "quadrupole_coupling_size_MHz": 0.191, "highest_NQR_line_MHz": 0.147}, "H6": {"Vzz_1e21_V_per_m2": 2.9, "asymmetry": 0.07, "isotope": "2H", "quadrupole_coupling_size_MHz": 0.2, "highest_NQR_line_MHz": 0.154}, "H7": {"Vzz_1e21_V_per_m2": 2.73, "asymmetry": 0.03, "isotope": "2H", "quadrupole_coupling_size_MHz": 0.189, "highest_NQR_line_MHz": 0.143}, "H8": {"Vzz_1e21_V_per_m2": 2.79, "asymmetry": 0.04, "isotope": "2H", "quadrupole_coupling_size_MHz": 0.193, "highest_NQR_line_MHz": 0.146}, "H9": {"Vzz_1e21_V_per_m2": 2.72, "asymmetry": 0.03, "isotope": "2H", "quadrupole_coupling_size_MHz": 0.188, "highest_NQR_line_MHz": 0.143}, "H10": {"Vzz_1e21_V_per_m2": 2.87, "asymmetry": 0.02, "isotope": "2H", "quadrupole_coupling_size_MHz": 0.198, "highest_NQR_line_MHz": 0.15}, "H11": {"Vzz_1e21_V_per_m2": 2.69, "asymmetry": 0.02, "isotope": "2H", "quadrupole_coupling_size_MHz": 0.186, "highest_NQR_line_MHz": 0.14}, "H12": {"Vzz_1e21_V_per_m2": 2.66, "asymmetry": 0.04, "isotope": "2H", "quadrupole_coupling_size_MHz": 0.184, "highest_NQR_line_MHz": 0.14}, "H13": {"Vzz_1e21_V_per_m2": 2.87, "asymmetry": 0.07, "isotope": "2H", "quadrupole_coupling_size_MHz": 0.198, "highest_NQR_line_MHz": 0.152}, "H14": {"Vzz_1e21_V_per_m2": 2.78, "asymmetry": 0.03, "isotope": "2H", "quadrupole_coupling_size_MHz": 0.192, "highest_NQR_line_MHz": 0.145}, "H15": {"Vzz_1e21_V_per_m2": 2.69, "asymmetry": 0.02, "isotope": "2H", "quadrupole_coupling_size_MHz": 0.186, "highest_NQR_line_MHz": 0.14}, "H16": {"Vzz_1e21_V_per_m2": 2.79, "asymmetry": 0.02, "isotope": "2H", "quadrupole_coupling_size_MHz": 0.193, "highest_NQR_line_MHz": 0.145}, "H17": {"Vzz_1e21_V_per_m2": 2.84, "asymmetry": 0.09, "isotope": "2H", "quadrupole_coupling_size_MHz": 0.196, "highest_NQR_line_MHz": 0.152}, "H18": {"Vzz_1e21_V_per_m2": 2.92, "asymmetry": 0.06, "isotope": "2H", "quadrupole_coupling_size_MHz": 0.201, "highest_NQR_line_MHz": 0.154}, "H19": {"Vzz_1e21_V_per_m2": 2.92, "asymmetry": 0.06, "isotope": "2H", "quadrupole_coupling_size_MHz": 0.202, "highest_NQR_line_MHz": 0.154}, "O1": {"Vzz_1e21_V_per_m2": -11.9, "asymmetry": 0.65, "isotope": "17O", "quadrupole_coupling_size_MHz": 7.34, "highest_NQR_line_MHz": 2.06}, "O2": {"Vzz_1e21_V_per_m2": -12.5, "asymmetry": 0.48, "isotope": "17O", "quadrupole_coupling_size_MHz": 7.75, "highest_NQR_line_MHz": 2.23}, "N": {"Vzz_1e21_V_per_m2": -3.53, "asymmetry": 0.75, "Vzz_axis": "at 37° to the line to its nearest atom, an H", "isotope": "14N", "quadrupole_coupling_size_MHz": 1.74, "highest_NQR_line_MHz": 1.63}, "S": {"Vzz_1e21_V_per_m2": 17.7, "asymmetry": 0.82, "isotope": "33S", "quadrupole_coupling_size_MHz": 29.7, "highest_NQR_line_MHz": 16.4}}}, "structure": {"cell": {"a": 13.004, "b": 13.963, "c": 8.969, "beta": 115.54}, "sites": [["C", "4a", 0, 0.0485, 0], ["C", "4a", 0.0026, 0.1366, 0.7695], ["C", "4a", 0.0228, 0.2908, 0.2399], ["C", "4a", 0.1073, 0.1772, 0.8687], ["C", "4a", 0.106, 0.0883, 0.1043], ["C", "4a", 0.1516, 0.4208, 0.7222], ["C", "4a", 0.1581, 0.1528, 0.0357], ["C", "4a", 0.1713, 0.0769, 0.2782], ["C", "4a", 0.2135, 0.4243, 0.9094], ["C", "4a", 0.2685, 0.1312, 0.3415], ["C", "4a", 0.3313, 0.0793, 0.6377], ["C", "4a", 0.3503, 0.1403, 0.5129], ["C", "4a", 0.3914, 0.2077, 0.864], ["C", "4a", 0.4124, 0.1065, 0.8141], ["C", "4a", 0.4398, 0.2003, 0.5621], ["C", "4a", 0.449, 0.4271, 0.3343], ["C", "4a", 0.4762, 0.2743, 0.8348], ["H", "4a", 0.0462, 0.2035, 0.4512], ["H", "4a", 0.0509, 0.441, 0.2611], ["H", "4a", 0.0892, 0.379, 0.448], ["H", "4a", 0.1075, 0.2707, 0.254], ["H", "4a", 0.1464, 0.2277, 0.8169], ["H", "4a", 0.1452, 0.0314, 0.3534], ["H", "4a", 0.1529, 0.4133, 0.9629], ["H", "4a", 0.2503, 0.4954, 0.9494], ["H", "4a", 0.2439, 0.0881, 0.6234], ["H", "4a", 0.2802, 0.3702, 0.957], ["H", "4a", 0.304, 0.2308, 0.7899], ["H", "4a", 0.3409, 0.0033, 0.615], ["H", "4a", 0.3664, 0.4569, 0.2543], ["H", "4a", 0.4077, 0.2077, 0.9939], ["H", "4a", 0.4147, 0.0515, 0.9015], ["H", "4a", 0.4348, 0.338, 0.7639], ["H", "4a", 0.4529, 0.2467, 0.4748], ["H", "4a", 0.4615, 0.3443, 0.1399], ["H", "4a", 0.4583, 0.4999, 0.5507], ["O", "4a", 0.0778, 0.4847, 0.6507], ["O", "4a", 0.1758, 0.355, 0.6466], ["N", "4a", 0.0293, 0.3844, 0.3228], ["S", "4a", 0.2846, 0.1971, 0.1866]], "relaxed_in": "r²SCAN+rVV10", "starting_structure": "a measured one from the Crystallography Open Database"}, "ground_state": {"method": "r²SCAN+rVV10", "program": "dft", "energy_above_hull_meV_per_atom": 142, "magnetic_order": "none"}, "notes_on_the_results": {"notes": ["By Löwdin's projections, N's p orbital along the axis of Vzz holds 1.45 electrons, and the two across it 1.26 each on average. These counts move charge from anions to cations, so they compare only between sites with like neighbours, and to about 0.03 electron. In our tests an imbalance of under 0.2 electron followed the gradient poorly.", "Where the asymmetry is near 1, Vzz's sign and axis say little."]}, "run_times": {"this_property": ["r²SCAN+rVV10 single point with electric field gradients (80 atoms, 60 k-points): 30 s on 16 vCPUs (AMD EPYC).", "r²SCAN+rVV10 single point (80 atoms, 60 k-points): 52 s on 16 vCPUs (AMD EPYC).", "Together these used 22 vCPU-minutes."]}}